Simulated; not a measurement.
{"material": "amorphous SiO₂/largely crystalline HfO₂ with an oxide layer of 50% Al and 50% P", "family": "dipole layers between amorphous silica and largely crystalline hafnia", "design": {"dopant": "P", "codopant": "Al", "share": 50}, "added_cations_1e14_per_cm2": {"Al": 3.63, "P": 3.63}, "method": "Learned potentials made this structure. NEP89 quenched the two films, and PET-MAD relaxed them, and then, with every mass set to 25 u, melted the middle of the stack at 5000 K, held it at 3200 K for 4.5 ps, cooled it to 1400 K in 9 ps and then to 100 K, and relaxed it. r²SCAN at 500 eV (PAW, Γ point, dipole correction) then relaxed it for up to 12 steps, towards 0.12 eV/Å. Atoms tagged 0 stayed where the potentials put them, and those tagged 2 moved as one body. The undoped stacks' and crystalline oxides' values were calculated beforehand in the DFT code, with the same PAW files. A threshold shift is the vacuum step of a blank, which is the same stack with a layer of HfO₂, less this stack's. In trials with P alone, no chain of bonds joined the silica to the hafnia in 3 of 16 cells. The shift of such a cell is that of two separate faces with the oxide between them, and not of a bonded gate stack.", "check_against_measurements": "This method missed its check: for six elements, differences between mean shifts were 0.32 V off, where 0.25 was allowed and predicting no change gives 0.44. That supports a large change's direction, and not its size. The other quantities are unchecked. Measured with Al alone, in other stacks: +40 mV for each 10¹⁴/cm² (Suarez-Segovia et al., IEEE Electron Device Letters), and +0.12 V for 0.56 nm of its oxide (Zheng et al., IEEE Transactions on Electron Devices, 2022). No measured shift was compared for P.", "limits": "There is no silicon channel, gate metal or fixed charge, and the layer was put at the interface by hand. The potentials have no explicit long-range electrostatics. PET-MAD's energies favour large dipoles more than r²SCAN's do, so it probably exaggerates differences between layers. The slab's free faces can set its gap. The melt's height is fixed by an assumed volume for each oxide, which the added thickness mostly repeats.", "note": "This is one small glass. Its step scatters from glass to glass by 0.6 to 1.2 V, depending on the layer, so only the mean of many is a prediction. A state's shares are as the DFT code divides it among the atoms, and another division would give other shares.", "zero_of_the_shifts": "The blank only adds HfO₂ to HfO₂, which should shift nothing, yet its vacuum step lies 0.26 ± 0.05 V from that of the stack with no layer, for an unknown cause. So the zero of these shifts is unsure by about that much, and those from the blank were mostly more negative than the measured ones. This layer's mean shift is negative from the blank and positive from the stack with no layer, so the calculation doesn't show which way it moves a threshold.", "threshold_shift_of_all_cells_V": {"mean": -0.025, "standard_error": 0.11, "cells": 124, "mean_from_the_stack_with_no_layer": 0.246}, "r2SCAN": {"vacuum_step_hafnia_less_silica_eV": -0.093, "slab_gap_eV": 3.985, "highest_filled_state_shares": {"O": 0.95, "Si": 0.0, "Hf": 0.04, "P": 0.0, "Al": 0.01}, "lowest_empty_state_shares": {"O": 0.68, "Si": 0.27, "Hf": 0.0, "P": 0.01, "Al": 0.04}, "threshold_shift_V": -1.547, "largest_force_left_eV_per_angstrom": 0.105, "dopants": {"Al": {"effective_coordination_number": 3.63, "oxygen_bond_angstrom": 1.743, "share_of_its_oxygens_on_Si": 0.36, "share_of_its_oxygens_on_Hf": 0.21}, "P": {"effective_coordination_number": 3.95, "oxygen_bond_angstrom": 1.534, "share_of_its_oxygens_on_Si": 0.25, "share_of_its_oxygens_on_Hf": 0.38}}, "Si_O_Si_bridges": 43, "oxygens_on_one_Si": 10, "O_O_bonds": 0}, "HSE06_on_that_structure": {"vacuum_step_hafnia_less_silica_eV": -0.184, "slab_gap_eV": 5.011}, "structure_from_the_learned_potentials": {"cell_angstrom": [10.5, 10.5, 29.0], "elements": "O O Si O Si O Si O O O O Si O Si O O Si O O O O O O Si O O O O Si O O O Si Si Si O O Si O O Si O Si O O Si Si O O Si O Si Si O Si Si O O O O O O O O O O O Si O O Si Si O O Hf Hf O O O Hf Hf O O O O Hf Hf O Hf O Hf Hf O O O O O O O Hf Hf O O O O O O O O O Hf Hf O O O Hf Hf O O Hf O Hf O O O O Hf O Hf Hf O Hf Hf O O O O O Hf O Hf O O O O O P O P Al O P O O Al O O O O O Al O Al P O O O O", "tags": "000011001110110101010000001100001000010110110011101011110100011001001010111221221112122122212111212211112111122112121222212221112221122212121221111111111111111111111111", "positions_angstrom": [[2.664, 7.051, 7.328], [5.564, 3.476, 7.799], [6.219, 0.589, 6.829], [2.446, 10.055, 8.739], [6.293, 6.226, 13.472], [5.693, 0.679, 10.191], [6.163, 3.412, 6.299], [1.375, 8.033, 5.295], [9.217, 9.266, 12.319], [7.045, 6.731, 9.957], [0.238, 6.506, 11.87], [8.824, 4.387, 7.117], [5.638, 6.165, 11.974], [7.674, 3.468, 14.421], [7.292, 1.156, 7.941], [1.546, 5.343, 10.066], [5.41, 6.345, 5.805], [4.31, 6.937, 9.727], [6.736, 7.254, 5.496], [0.147, 10.016, 10.081], [0.376, 8.959, 7.547], [8.032, 5.595, 7.797], [9.531, 3.603, 8.357], [0.558, 3.048, 8.379], [3.46, 4.846, 8.378], [6.916, 9.828, 6.095], [7.205, 4.961, 13.922], [3.819, 3.564, 10.326], [0.179, 8.973, 5.948], [4.008, 6.889, 5.111], [3.392, 2.081, 8.4], [5.607, 4.732, 5.482], [2.226, 3.933, 10.535], [7.649, 8.38, 6.287], [3.836, 6.4, 8.255], [9.908, 4.815, 5.976], [5.872, 1.86, 5.832], [9.437, 10.31, 11.106], [5.21, 6.528, 7.404], [1.455, 7.874, 9.771], [8.636, 2.591, 11.739], [7.77, 8.082, 7.897], [5.648, 7.104, 10.657], [9.666, 6.748, 9.449], [9.162, 8.438, 5.649], [3.307, 0.58, 7.777], [8.171, 6.819, 8.82], [9.612, 1.284, 11.752], [9.515, 3.924, 11.778], [0.934, 4.253, 5.871], [4.942, 6.329, 14.385], [4.21, 3.451, 8.663], [7.216, 1.055, 9.598], [5.706, 8.674, 11.091], [1.07, 9.245, 8.996], [5.32, 10.177, 11.404], [0.987, 2.714, 5.249], [1.876, 3.831, 12.138], [1.383, 4.032, 7.4], [1.86, 5.415, 5.238], [4.829, 0.07, 7.525], [1.236, 2.859, 9.816], [7.701, 2.4, 10.38], [2.594, 0.757, 6.322], [7.766, 3.491, 6.317], [7.68, 2.564, 13.067], [0.278, 0.039, 5.442], [2.464, 6.873, 5.708], [8.106, 10.318, 10.152], [0.528, 1.597, 7.631], [0.561, 6.643, 10.305], [1.073, 1.298, 6.101], [7.635, 5.143, 18.095], [4.871, 4.55, 16.138], [6.195, 6.775, 18.381], [2.406, 8.79, 23.468], [0.936, 8.793, 22.074], [4.917, 2.06, 18.128], [8.907, 8.801, 21.867], [2.408, 1.788, 23.467], [8.321, 8.656, 19.86], [10.174, 10.494, 20.104], [7.476, 6.837, 20.022], [1.261, 0.041, 23.889], [2.17, 1.813, 18.153], [2.408, 5.286, 23.465], [10.324, 3.539, 22.352], [2.245, 3.431, 20.135], [7.661, 5.291, 23.452], [3.706, 7.038, 23.838], [5.07, 7.04, 22.362], [3.565, 1.797, 19.701], [3.704, 0.039, 23.843], [6.261, 8.767, 19.069], [9.934, 7.222, 20.25], [2.339, 7.857, 18.566], [8.907, 1.79, 21.87], [6.859, 2.979, 15.685], [0.939, 5.288, 22.069], [5.068, 0.04, 22.365], [3.698, 5.015, 19.811], [6.528, 10.336, 16.61], [4.898, 0.202, 20.214], [4.807, 3.432, 20.332], [3.653, 8.794, 21.882], [3.369, 4.426, 14.214], [2.549, 4.896, 18.163], [7.403, 2.248, 18.539], [7.679, 0.092, 19.843], [6.183, 8.791, 22.069], [5.072, 3.539, 22.362], [0.963, 3.528, 18.565], [9.864, 3.588, 20.136], [6.185, 1.788, 22.075], [0.121, 5.452, 18.456], [10.326, 7.04, 22.351], [3.858, 8.913, 19.531], [8.958, 7.043, 23.82], [6.515, 0.038, 23.887], [7.66, 8.791, 23.454], [8.911, 5.292, 21.867], [9.018, 5.509, 19.659], [1.26, 3.54, 23.889], [8.956, 0.043, 23.83], [3.657, 1.787, 21.881], [2.442, 10.407, 19.853], [0.98, 0.224, 18.537], [4.579, 6.979, 20.066], [7.662, 1.789, 23.458], [10.322, 0.043, 22.355], [3.705, 3.536, 23.838], [6.163, 0.376, 18.432], [8.879, 1.701, 19.744], [6.185, 5.291, 22.068], [6.516, 3.544, 23.883], [1.263, 7.037, 23.883], [5.169, 5.079, 18.488], [8.955, 3.542, 23.823], [1.615, 6.489, 17.401], [3.657, 5.286, 21.882], [6.204, 3.573, 17.494], [0.939, 1.791, 22.073], [6.517, 7.042, 23.882], [4.238, 9.8, 17.758], [1.088, 2.611, 14.418], [10.218, 1.828, 18.269], [9.743, 8.572, 16.618], [0.709, 3.985, 16.46], [4.03, 5.375, 15.225], [5.185, 9.26, 16.331], [4.36, 9.877, 14.734], [4.384, 0.267, 13.517], [7.189, 7.552, 13.598], [3.791, 10.179, 12.142], [0.286, 4.872, 12.456], [3.72, 1.63, 13.707], [0.229, 9.7, 16.965], [5.592, 7.594, 16.699], [9.026, 8.929, 15.297], [0.031, 7.296, 16.359], [8.515, 8.586, 13.7], [5.859, 0.308, 12.89], [2.604, 3.018, 13.619], [0.234, 3.731, 15.063], [2.956, 6.27, 15.848], [9.24, 3.357, 14.999], [0.379, 4.992, 14.192], [8.779, 8.401, 17.806]]}, "structure_after_r2SCAN": {"cell_angstrom": [10.5, 10.5, 29.0], "elements": "O O Si O Si O Si O O O O Si O Si O O Si O O O O O O Si O O O O Si O O O Si Si Si O O Si O O Si O Si O O Si Si O O Si O Si Si O Si Si O O O O O O O O O O O Si O O Si Si O O Hf Hf O O O Hf Hf O O O O Hf Hf O Hf O Hf Hf O O O O O O O Hf Hf O O O O O O O O O Hf Hf O O O Hf Hf O O Hf O Hf O O O O Hf O Hf Hf O Hf Hf O O O O O Hf O Hf O O O O O P O P Al O P O O Al O O O O O Al O Al P O O O O", "tags": "000011001110110101010000001100001000010110110011101011110100011001001010111221221112122122212111212211112111122112121222212221112221122212121221111111111111111111111111", "positions_angstrom": [[2.664, 7.051, 7.328], [5.564, 3.476, 7.799], [6.219, 0.589, 6.829], [2.446, 10.055, 8.739], [6.269, 6.367, 13.429], [5.631, 0.729, 10.117], [6.163, 3.412, 6.299], [1.375, 8.033, 5.295], [9.239, 9.317, 12.243], [7.029, 6.788, 9.945], [0.203, 6.563, 11.806], [8.824, 4.387, 7.117], [5.617, 6.232, 11.935], [7.594, 3.611, 14.377], [7.292, 1.156, 7.941], [1.535, 5.381, 9.999], [5.41, 6.345, 5.805], [4.291, 6.968, 9.708], [6.736, 7.254, 5.496], [0.114, 10.116, 10.022], [0.376, 8.959, 7.547], [8.032, 5.595, 7.797], [9.531, 3.603, 8.357], [0.558, 3.048, 8.379], [3.46, 4.846, 8.378], [6.916, 9.828, 6.095], [7.204, 5.122, 13.862], [3.796, 3.585, 10.32], [0.179, 8.973, 5.948], [4.008, 6.889, 5.111], [3.392, 2.081, 8.4], [5.607, 4.732, 5.482], [2.203, 3.978, 10.517], [7.649, 8.38, 6.287], [3.836, 6.4, 8.255], [9.908, 4.815, 5.976], [5.872, 1.86, 5.832], [9.409, 10.39, 11.066], [5.21, 6.528, 7.404], [1.433, 7.933, 9.775], [8.543, 2.676, 11.7], [7.77, 8.082, 7.897], [5.624, 7.172, 10.634], [9.669, 6.772, 9.39], [9.162, 8.438, 5.649], [3.307, 0.58, 7.777], [8.162, 6.823, 8.818], [9.527, 1.37, 11.712], [9.43, 4.002, 11.666], [0.934, 4.253, 5.871], [4.902, 6.534, 14.3], [4.21, 3.451, 8.663], [7.169, 1.094, 9.588], [5.629, 8.75, 11.046], [1.047, 9.291, 8.995], [5.235, 10.255, 11.344], [0.987, 2.714, 5.249], [1.779, 3.908, 12.094], [1.383, 4.032, 7.4], [1.86, 5.415, 5.238], [4.829, 0.07, 7.525], [1.239, 2.876, 9.807], [7.608, 2.459, 10.346], [2.594, 0.757, 6.322], [7.766, 3.491, 6.317], [7.583, 2.697, 13.02], [0.278, 0.039, 5.442], [2.464, 6.873, 5.708], [8.058, 10.369, 10.144], [0.528, 1.597, 7.631], [0.552, 6.68, 10.26], [1.073, 1.298, 6.101], [7.468, 5.531, 17.981], [4.656, 4.759, 16.018], [6.048, 7.167, 18.273], [2.234, 9.217, 23.321], [0.763, 9.22, 21.928], [4.745, 2.448, 18.004], [8.734, 9.228, 21.72], [2.236, 2.215, 23.32], [8.192, 9.083, 19.718], [10.01, 10.906, 19.957], [7.351, 7.263, 19.878], [1.088, 0.468, 23.742], [2.003, 2.23, 18.038], [2.235, 5.713, 23.318], [10.152, 3.966, 22.205], [2.085, 3.858, 20.025], [7.488, 5.719, 23.305], [3.533, 7.466, 23.691], [4.898, 7.468, 22.215], [3.403, 2.212, 19.569], [3.532, 0.466, 23.696], [6.127, 9.172, 18.918], [9.801, 7.642, 20.1], [2.217, 8.191, 18.404], [8.735, 2.218, 21.723], [6.728, 3.244, 15.64], [0.766, 5.716, 21.922], [4.896, 0.467, 22.218], [3.534, 5.44, 19.663], [6.366, 10.712, 16.476], [4.73, 0.611, 20.063], [4.654, 3.862, 20.174], [3.48, 9.221, 21.735], [3.248, 4.702, 14.04], [2.389, 5.266, 18.014], [7.227, 2.65, 18.435], [7.52, 0.503, 19.705], [6.01, 9.219, 21.922], [4.899, 3.967, 22.215], [0.797, 3.928, 18.472], [9.695, 4.007, 19.994], [6.012, 2.216, 21.928], [-0.032, 5.864, 18.291], [10.153, 7.468, 22.204], [3.687, 9.312, 19.399], [8.785, 7.471, 23.673], [6.342, 0.466, 23.74], [7.487, 9.219, 23.307], [8.738, 5.72, 21.72], [8.877, 5.932, 19.518], [1.088, 3.968, 23.742], [8.783, 0.47, 23.684], [3.484, 2.214, 21.734], [2.272, 10.8, 19.69], [0.814, 0.644, 18.39], [4.441, 7.393, 19.933], [7.49, 2.216, 23.311], [10.15, 0.47, 22.208], [3.532, 3.963, 23.691], [6.006, 0.771, 18.297], [8.711, 2.11, 19.612], [6.012, 5.719, 21.921], [6.343, 3.971, 23.736], [1.09, 7.465, 23.736], [4.978, 5.5, 18.317], [8.783, 3.969, 23.676], [1.485, 6.847, 17.234], [3.484, 5.714, 21.735], [6.035, 3.958, 17.408], [0.766, 2.219, 21.926], [6.344, 7.47, 23.735], [4.083, 10.158, 17.618], [1.053, 2.788, 14.438], [10.047, 2.231, 18.137], [9.662, 8.994, 16.469], [0.553, 4.275, 16.377], [3.892, 5.635, 15.086], [5.06, 9.59, 16.237], [4.2, 10.092, 14.63], [4.285, 0.455, 13.409], [7.164, 7.697, 13.508], [3.7, 10.336, 12.042], [0.188, 4.936, 12.372], [3.666, 1.839, 13.553], [0.164, 10.123, 16.76], [5.47, 7.93, 16.559], [8.887, 9.329, 15.176], [-0.069, 7.711, 16.179], [8.472, 8.741, 13.633], [5.771, 0.424, 12.806], [2.54, 3.208, 13.599], [0.122, 3.892, 15.005], [2.823, 6.564, 15.654], [9.159, 3.416, 14.933], [0.208, 5.119, 14.088], [8.728, 8.849, 17.679]]}, "run_times": ["melt and quench of 2 cells with the learned potential PET-MAD, 64 runs (168 atoms): 2,604 to 7,128 s each on 4 vCPUs (AMD EPYC, Intel Xeon).", "r²SCAN relaxation, 127 runs (168 atoms): 114 to 1,436 s each on 16 vCPUs (AMD EPYC, Intel Xeon).", "HSE06 single point, 4 runs (168 atoms): 409 to 771 s each on 16 vCPUs (AMD EPYC, Intel Xeon)."]}